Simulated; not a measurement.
{"formula": "LaNb3O9", "space_group": "C2/m", "property": "pair of antisites", "of": {"defect": "La and Nb on each other's sites", "charge": 0}, "method": {"name": "r²SCAN supercell, relaxed in a fixed cell", "program": "dft", "known_error": "It wasn't checked against measurement; in our tests larger cells changed it by up to 0.52 eV, and may change it by more where the two atoms aren't neighbours or leave their sites."}, "notes": ["Two nearby atoms of unlike elements, from among La and Nb, were exchanged in a supercell of 104 atoms that repeats every 11.1 Å, and all atoms were relaxed in the fixed cell.", "Only the neutral defect was calculated, though in a crystal with a gap a charged one may cost less.", "An element's sites are numbered in the order in which the structure lists them.", "The remaining notes are on the crystal's structure and ground state.", "The gap in r²SCAN is typically 20 to 30% too narrow, by our tests."], "caution": "Some of these results are doubtful; see the notes after them.", "structure": {"cell": {"a": 16.696, "b": 5.537, "c": 9.747, "beta": 125.32}, "sites": [["La", "4i", 0.1695, 0, 0.0001], ["Nb", "4i", 0.0885, 0, 0.2489], ["Nb", "4i", 0.2412, 0, 0.7294], ["Nb", "4i", 0.4287, 0, 0.2601], ["O", "2a", 0, 0, 0], ["O", "2d", 0, 0.5, 0.5], ["O", "4i", 0.166, 0, 0.4947], ["O", "4i", 0.324, 0, 0.0041], ["O", "8j", 0.0093, 0.2386, 0.7679], ["O", "8j", 0.1641, 0.2432, 0.2298], ["O", "8j", 0.1734, 0.2488, 0.768]], "relaxed_in": "r²SCAN", "starting_structure": "a calculated one from the Materials Project"}, "values": {"energy_to_exchange_two_nearby_atoms_eV": 2.69}, "ground_state": {"method": "r²SCAN", "program": "dft", "energy_above_hull_meV_per_atom": 26, "magnetic_order": "none"}, "notes_on_the_results": {"notes": ["Another defect let the crystal relax to a form that is 3 meV per atom lower, so the crystal is unstable at 0 K.", "The cheapest pair is La–Nb1 (3.39 Å), whose exchange takes 2.69 eV.", "The mean distance to the atoms that were nearest to each site goes from 2.69 to 2.65 Å with Nb on La's site (12 O, which end at 2.04 to 3.75 Å) and from 1.98 to 2.38 Å with La on Nb1's site (6 O, which end at 2.20 to 2.83 Å). Those atoms are each site's nearest before the swap, and needn't be so afterwards. The distances that shorten by 0.4 Å or more, to under 3.6 Å, are 3 Nb–O from 2.79 to 2.06 Å, 1 Nb–O from 2.56 to 2.08 Å, 2 Nb–O from 2.66 to 2.14 Å, 2 Nb–O from 2.66 to 2.25 Å, 2 O–O from 3.68 to 2.64 Å, 2 O–O from 4.05 to 2.65 Å and 18 more, which may include new bonds. In all, 8 O move by 0.6 to 1.1 Å.", "The crystal's gap in r²SCAN is 2.32 eV, and the swap leaves no level deep in it, and no free electrons or holes.", "The swap is set against the supercell relaxed without it, which lies 0.06 eV under the undistorted crystal. One Nb lies 8.4 Å away, about as far as the supercell reaches, yet its bond to one O, which is 7.0 Å from the defect, goes from 2.08 to 1.90 Å. So the distortion may be that of the defect and its copies together, and a lone one's may differ. A learned potential (PET-OMat) finds the crystal itself ready to distort, as DFT does, so DFT started from the undistorted crystal. Other minima weren't looked for, and one may be lower. Also relaxed: La–Nb2 (3.51 Å), 0.45 eV higher; La–Nb3 (3.46 Å), 0.45 eV higher; La–Nb1 (3.52 Å), 0.75 eV higher; La–Nb3 (3.53 Å), 1.55 eV higher; La–Nb2 (3.47 Å), 1.75 eV higher.", "The remaining notes are on the crystal's structure and ground state.", "The crystal lies 26 meV per atom above another structure of this formula, one from Alexandria in space group P2_1/m."]}, "run_times": {"this_property": ["The learned potential PET-OMat, relaxations of a supercell with an antisite pair (104 atoms, 6 defect positions): 2.7 min on 16 vCPUs (AMD EPYC).", "r²SCAN relaxation in a fixed cell, 7 runs (104 atoms, 6 k-points): from 97 s (17 steps) to 3.0 min (24 steps) on 16 vCPUs (AMD EPYC), summing to 15 min.", "r²SCAN single point, 15 runs: from 8 s (26 atoms, 64 k-points) to 64 s (104 atoms, 6 k-points, spin-polarised) on 16 vCPUs (AMD EPYC), summing to 14 min.", "r²SCAN single point (26 atoms, 24 k-points): 14 s on 4 vCPUs (AMD EPYC).", "Together these used 8.4 vCPU-hours.", "Its runs, timed or not, include those on the perfect crystal."]}}